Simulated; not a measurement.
{"series": "A radical breaks one of a surface atom's bonds (the etchant: F; the surface: Ge(100)-(2×1), with one Br on each dimer atom; the site: 1; the atom's end groups at first: Br; the atom that the radical attacks: the reacting one; the kind of bond: one to the solid; the earlier steps' gas: Br₂)", "what_changes": "the number of earlier steps on that atom", "about": "These values are gathered from the members' own records, and the series may have further members that aren't given here. A pair of members is compared in the methods that have both. The methods disagree on it if two put it in opposite orders, each by more than any stated margin, and it's otherwise too close to tell if one is within that margin. Signs are counted likewise. A percentage is null where the mean size is within the margin. Agreement between methods doesn't show that they're right.", "quantities": [{"quantity": "the reaction energy, in eV", "methods_and_checks": [{"for": ["0, (*Ge)₂(*GeBr)GeBr, bond to *GeBr (a dimer bond)", "2, (*Ge)GeBr₃, bond to *Ge (a back bond)"], "about": "Plane-wave PAW DFT on slabs in the DFT code, with no zero-point terms. A learned potential proposed the structures, r²SCAN+rVV10 converged them, and any other method is a single point on those. For five abstractions of H from silanes and germane by H or Br atoms in the gas, whose measured activation energies are 0.03 to 0.22 eV, r²SCAN+rVV10 and HSE06-D3(BJ) gave no barrier, and CCSD(T) on r²SCAN+rVV10's paths was 67% too low, so all missed our mark. The highest step of one atom's removal didn't predict the measured activation energies of eight whole etches of Si and SiO₂, and missed our mark. Three of those, all by halogens or their atoms, had a stage for which no path to a stable product was found, and the other five were off by 0.8 eV on average (about 80%). RPBE has no dispersion term, so can put a state that dispersion binds, as it does a large adsorbed molecule, far too high. The methods' agreement is therefore also counted without it. A value “on a cluster” is a hybrid's on the slab, corrected to the named method on a cluster that is cut from it, and so isn't independent of that hybrid's."}, {"for": ["1, (*Ge)₂GeBr₂, bond to *Ge (a back bond)"], "about": "Plane-wave PAW DFT on slabs in the DFT code, with no zero-point terms. A learned potential proposed the structures, r²SCAN+rVV10 converged them, and any other method is a single point on those. For five abstractions of H from silanes and germane by H or Br atoms in the gas, whose measured activation energies are 0.03 to 0.22 eV, r²SCAN+rVV10 and HSE06-D3(BJ) gave no barrier, and CCSD(T) on r²SCAN+rVV10's paths was 67% too low, so all missed our mark. The highest step of one atom's removal didn't predict the measured activation energies of eight whole etches of Si and SiO₂, and missed our mark. Three of those, all by halogens or their atoms, had a stage for which no path to a stable product was found, and the other five were off by 0.8 eV on average (about 80%). RPBE has no dispersion term, so can put a state that dispersion binds, as it does a large adsorbed molecule, far too high. The methods' agreement is therefore also counted without it."}], "members": [{"member": "0, (*Ge)₂(*GeBr)GeBr, bond to *GeBr (a dimer bond)", "note": "Its own record lists a doubt. One of its states has partly filled levels, and so no true spin state. It's to the lowest product found. The path's own is -2.80 eV in r²SCAN+rVV10.", "r²SCAN+rVV10": -3.24, "HSE06-D3(BJ)": -2.98, "rev-vdW-DF2": -3.41, "RPBE": -2.79, "ωB97M-V on a cluster": -3.14}, {"member": "1, (*Ge)₂GeBr₂, bond to *Ge (a back bond)", "note": "Other bonds changed too, so its value isn't this step's. A search for the etchant's first reaction there has a record of its own. One of its site's halogens bridges two atoms. Its layer is crowded, and the value includes that strain or its relief."}, {"member": "2, (*Ge)GeBr₃, bond to *Ge (a back bond)", "note": "Its own record lists a doubt. Earlier steps left its group in a pit, and the value includes the relief of any strain there. Its layer is crowded, and the value includes that strain or its relief.", "r²SCAN+rVV10": -5.24, "HSE06-D3(BJ)": -4.75, "rev-vdW-DF2": -5.34, "RPBE": -7.2, "ωB97M-V on a cluster": -5.05}], "agreement": {"margin": 0.03, "all methods but RPBE and ωB97M-V on a cluster": {"on_each_member's_sign": {"agree": 2, "disagree": 0}, "on_each_pair's_order": {"agree": 1, "disagree": 0}}, "all methods": {"on_each_member's_sign": {"agree": 2, "disagree": 0}, "on_each_pair's_order": {"agree": 1, "disagree": 0}}, "HSE06-D3(BJ) against r²SCAN+rVV10": {"on_each_member's_sign": {"agree": 2, "disagree": 0}, "on_each_pair's_order": {"agree": 1, "disagree": 0}, "mean_difference": 0.375, "mean_absolute_difference_as_percent_of_the_mean_size": 8.8, "mean_absolute_difference_in_changes_between_members_as_percent_of_their_mean_size": 11.5}, "rev-vdW-DF2 against r²SCAN+rVV10": {"on_each_member's_sign": {"agree": 2, "disagree": 0}, "on_each_pair's_order": {"agree": 1, "disagree": 0}, "mean_difference": -0.135, "mean_absolute_difference_as_percent_of_the_mean_size": 3.2, "mean_absolute_difference_in_changes_between_members_as_percent_of_their_mean_size": 3.5}, "RPBE against r²SCAN+rVV10": {"on_each_member's_sign": {"agree": 2, "disagree": 0}, "on_each_pair's_order": {"agree": 1, "disagree": 0}, "mean_difference": -0.755, "mean_absolute_difference_as_percent_of_the_mean_size": 28.4, "mean_absolute_difference_in_changes_between_members_as_percent_of_their_mean_size": 120.5}, "ωB97M-V on a cluster against r²SCAN+rVV10": {"on_each_member's_sign": {"agree": 2, "disagree": 0}, "on_each_pair's_order": {"agree": 1, "disagree": 0}, "mean_difference": 0.145, "mean_absolute_difference_as_percent_of_the_mean_size": 3.4, "mean_absolute_difference_in_changes_between_members_as_percent_of_their_mean_size": 4.5}}}]}